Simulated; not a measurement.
{"formula": "Pt2B", "space_group": "P6_3/mmc", "property": "relaxed structure and formation energy", "method": {"name": "r²SCAN", "program": "our DFT code", "known_error": "On alloys and other crystals with few anions or none in our tests, it missed measured formation enthalpies by 0.05 eV per atom and volumes by 1.5% on average."}, "notes": ["A learned potential took the relaxation's first steps, and DFT finished it. No distortion of lower symmetry was looked for, except any that an order of spins or orbitals brings, so the crystal may be unstable against one.", "The values with spin–orbit coupling rest on a further run, with no atom moved. All the others leave it out. In our tests on six compounds, our DFT code and VASP differed by 0.01 eV per atom on average in the coupling's effect on the formation energy.", "The hull is built from a list of measured and predicted phases of these elements, in the same method. Most of those were relaxed by a learned potential and then loosely by DFT, which in a few left the potential's cell as it was.", "In our tests the cohesive energies of 22 transition metals missed by 0.4 eV per atom on average, and a compound carries its elements' errors in proportion.", "The states at the Fermi level are averaged over about 0.1 eV.", "The formation energy is relative to fcc Pt and α-rhombohedral B.", "A real form can lie above another if it is made at high pressure or temperature. DFT can also misrank two forms, as r²SCAN puts rutile above anatase, and hcp Co above bcc."], "structure": {"cell": {"a": 2.926, "c": 10.345}, "sites": [["Pt", "4f", "1/3", "2/3", 0.6162], ["B", "2c", "1/3", "2/3", 0.25]], "relaxed_in": "r²SCAN", "before_relaxation": {"source": "a calculated one from the Materials Project", "space_group": "P6_3/mmc", "cell": {"a": 2.928, "c": 10.357}, "sites": [["Pt", "4f", "1/3", "2/3", 0.6162], ["B", "2c", "1/3", "2/3", 0.25]]}}, "values": {"formation_energy_eV_per_atom": -0.194, "energy_above_hull_meV_per_atom": 91, "cohesive_energy_eV_per_atom": 6.04, "band_gap_eV": 0.0, "states_at_fermi_level_per_eV_per_atom": 0.6, "unenhanced_sommerfeld_coefficient_mJ_per_K2_per_mol_of_atoms": 1.42, "density_g_per_cm3": 17.36, "volume_Å3_per_atom": 12.78, "magnetic_order": "none", "formation_energy_with_spin_orbit_eV_per_atom": -0.169, "band_gap_with_spin_orbit_eV": 0.0, "states_at_fermi_level_with_spin_orbit_per_eV_per_atom": 0.61, "dimensions_of_bonding": 3, "is_polar": false, "nearest_neighbours_Å": {"Pt–B": 2.18}, "neighbours": {"Pt": "3 B at 2.18 Å and 10 Pt (1 at 2.77, 6 at 2.93 and 3 at 2.94 Å)", "B": "6 Pt at 2.18 Å [BPt₆ trigonal prism]"}, "lowest_mixture_of_other_formulas": [{"formula": "Pt3B2", "space_group": "R-3c", "share_of_atoms": 0.556, "formation_energy_eV_per_atom": -0.247, "structure_is_from": "Alexandria"}, {"formula": "Pt3B", "space_group": "P222_1", "share_of_atoms": 0.444, "formation_energy_eV_per_atom": -0.238, "structure_is_by_analogy": true}], "energy_above_that_mixture_meV_per_atom": 49}, "notes_on_the_results": {"notes": ["The crystal lies 91 meV per atom above another structure of this formula, one built by analogy with a form of Pd₂B, in space group Pnnm. That structure has a formation energy of −0.285 eV per atom and 13.1 Å³ per atom, and is listed with 6 atoms in its primitive cell. On its own mesh of k-points, that structure's gap is zero in r²SCAN.", "The relaxed crystal is itself among the listed phases, one from the Materials Project, and the Materials Project or the COD lists a sample in its space group.", "No lower state came from starting with parallel spins."]}, "run_times": {"relaxation_and_ground_state": ["Our DFT code, r²SCAN single point, 5 runs (6 atoms): from 3 s (576 k-points, light settings) to 12 s (576 k-points, spin-polarised, light settings) on 4 vCPUs (AMD EPYC), summing to 33 s.", "Our DFT code, r²SCAN relaxation (6 atoms, 676 k-points, 6 steps): 19 s on 4 vCPUs (Intel Xeon).", "Our DFT code, r²SCAN single point with band energies (6 atoms, 676 k-points, bands at 226 k-points): 8 s on 4 vCPUs (AMD EPYC).", "Our DFT code, r²SCAN single point with density of states (6 atoms, 300 k-points, 2,400-point k-mesh for the density of states): 5 s on 4 vCPUs (Intel Xeon).", "Our DFT code, r²SCAN+SOC single point with density of states (6 atoms, 300 k-points, 2,400-point k-mesh for the density of states): 12 s on 16 vCPUs (AMD EPYC).", "Together these used 7.5 vCPU-minutes."]}}